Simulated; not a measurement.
{"formula": "UTaO5", "space_group": "P222_1", "property": "effective masses", "method": {"name": "r²SCAN+U without spin–orbit coupling or phonons, as the bare bands' conductivity masses, averaged over each edge's carriers at 300 K", "program": "The DFT code and BoltzTraP2 26.3.1"}, "notes": ["A carrier's mass is the harmonic mean over directions.", "The distance to the next band is the least at one k-point, among the states within 0.1 eV of the edge.", "The moments are held in their order, which a real crystal may have lost at 300 K. Another order, even of nearly the same energy, can halve or double a heavy mass.", "Values are capped at 50 mₑ. A heavier mass is only rough, and the interpolation's noise can make it far too light.", "These masses can depend strongly on the U, and with the same U two codes differed by a quarter in one of our tests. Real carriers in such a crystal may hop as small polarons, which are left out.", "In reality an actinide's 5f bands are much changed by spin–orbit coupling and by correlation, which are left out, so the figures for any edge that is made of them are only a rough guide.", "The remaining notes are on the crystal's structure and ground state.", "The ground state's moments on uranium are the spins alone, without the orbital moments that spin–orbit coupling brings. The real moments on uranium, and their order, may be quite different, or they may vanish.", "In our tests on UO₂, CeO₂ and CeF₃, the gap in r²SCAN+U was about 1 to 3 eV too narrow (against the measured gaps in Chen and Kaltsoyannis, J. Phys. Chem. C 126, 11426, 2022; Lukens et al., Chemical Science, 2023; and Itoh et al., Journal of Luminescence, 2009).", "With spin–orbit coupling a gap in r²SCAN+U is usually too narrow, so it needn't be nearer the real one than the gap without.", "r²SCAN+U can choose the wrong magnetic order, or give one to a crystal that really has none."], "caution": "Some of these results are doubtful; see the notes after them.", "values": {"electron_mass_mₑ": 2.6, "electron_masses_by_direction_mₑ": {"along c": 1.6, "along b": 2.2, "along a": 13}, "electron_density_of_states_mass_mₑ": 3.3, "effective_density_of_conduction_states_at_300_K_per_cm3": 1.5e+20, "distance_to_the_next_conduction_band_of_its_spin_eV": 0.0, "hole_mass_mₑ": 19, "hole_masses_by_direction_mₑ": {"along a": 11, "along c": 15, "along b": "over 50"}, "hole_density_of_states_mass_mₑ": 14, "effective_density_of_valence_states_at_300_K_per_cm3": 1.3e+21, "distance_to_the_next_valence_band_of_its_spin_eV": 0.0}, "structure": {"cell": {"a": 4.073, "b": 6.465, "c": 7.486}, "sites": [["U", "2c", 0, 0.4578, 0.25], ["Ta", "2a", 0.9292, 0, 0], ["O", "2a", 0.4868, 0, 0], ["O", "2c", 0, 0.0854, 0.25], ["O", "2d", 0.5, 0.4522, 0.25], ["O", "4e", 0.0091, 0.3037, 0.5436]], "relaxed_in": "r²SCAN+U (U = 1 eV on uranium)", "starting_structure": "a calculated one, made by putting other elements into a structure from the Materials Project or the Crystallography Open Database and relaxing it with the learned potential PET-OMat"}, "ground_state": {"method": "r²SCAN+U", "program": "dft", "energy_above_hull_meV_per_atom": 20, "magnetic_order": "antiferromagnetic"}, "notes_on_the_results": {"notes": ["Holes: 10.9 mₑ along a, 15.2 along c and 2300 along b, with a harmonic mean of 19.0. Their density-of-states mass, with all bands and valleys, is 13.8 mₑ. At the edge's own wavevector, the next band of its spin lies 0.11 eV lower. Among the states within 0.1 eV of the edge, that vertical distance falls to zero.", "The gap of these bands, 1.86 eV, is well under HSE06's, 3.18, so their edges may be other states than the real ones, or have other shapes.", "The magnetic cell is twice as large as the crystal's primitive cell. That folds the bands, so the next band can be the same one, brought from another wavevector.", "The remaining notes are on the crystal's structure and ground state.", "The crystal lies 20 meV per atom above another structure of this formula, one from Alexandria in space group C2/c."], "on_the_method": {"known_error": "We have no test on magnets or on bands as narrow as its holes', whose masses depend strongly on the functional and the U, and whose real carriers often hop as small polarons."}}, "run_times": {"this_property": ["r²SCAN+U single point with band energies, 5 runs (28 atoms, 120 k-points, spin-polarised): from 2.1 min (bands at 36 k-points) to 9.8 min (bands at 320 k-points) on 16 vCPUs (Intel Xeon), summing to 28 min.", "BoltzTraP2, band interpolation and Boltzmann transport (28 atoms, 18 bands, 185 irreducible k-points): 8 s on 4 vCPUs (AMD EPYC).", "Together these used 7.5 vCPU-hours."]}}